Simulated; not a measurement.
{"formula": "P3N5", "space_group": "C2/c", "property": "Pockels effect", "method": {"name": "the symmetry of the structure as r²SCAN relaxed it, within 0.03 Å", "program": "dft", "known_error": "It is exact for that structure, but the relaxation can lose a weak distortion, and can't find one that the starting structure's symmetry forbids."}, "notes": ["The remaining notes are on the crystal's structure and ground state.", "A measured crystal that otherwise matches it is reported with a distortion to a lower symmetry, which the calculated one lacks.", "The gap in r²SCAN is typically 20 to 30% too narrow, by our tests."], "structure": {"cell": {"a": 8.132, "b": 5.862, "c": 9.183, "beta": 115.73}, "sites": [["P", "4e", 0, 0.4825, 0.25], ["P", "8f", 0.134, 0.2041, 0.0551], ["N", "4a", 0, 0, 0], ["N", "8f", 0.1315, 0.3612, 0.1914], ["N", "8f", 0.1448, 0.3554, 0.9001]], "relaxed_in": "r²SCAN", "starting_structure": "a measured one from the Crystallography Open Database"}, "values": {"largest_r_pm_per_V": 0.0, "largest_n3r_pm_per_V": 0.0, "largest_n3r_over_the_permittivity_along_the_field_pm_per_V": 0.0}, "ground_state": {"method": "r²SCAN", "program": "dft", "energy_above_hull_meV_per_atom": 0, "magnetic_order": "none"}, "notes_on_the_results": {"notes": ["It is zero, since the crystal has an inversion centre.", "The remaining notes are on the crystal's structure and ground state.", "The crystal's relaxation began in space group Cc with 16 atoms in the primitive cell, and ended within 0.03 Å of the higher symmetry of space group C2/c."]}}